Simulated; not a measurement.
{"formula": "Eu2O2(SO4)", "space_group": "C2/c", "property": "relaxed structure and ground state", "method": {"name": "AM05", "program": "VASP 6.6.1", "in_general": "The crystal is relaxed with density functional theory in VASP, a plane-wave PAW code, using AM05, a GGA functional, with spin. DFT starts from a learned potential's guess (PET-MAD or PET-OMat) where that lies near the starting structure, and from the starting structure too where the guess goes far. A few collinear magnetic orders are tried wherever a moment survives, and the relaxation keeps the starting symmetry unless such an order lowers it. All this is at 0 K, for perfectly ordered crystals, without zero-point energy, spin–orbit coupling, a Hubbard U or long-range dispersion forces. VASP gives the energies, forces and stresses, and our own optimiser moves the atoms and the cell, with the stress corrected for the finite cutoff.", "caveats": ["The ground state's runs didn't search the filling of the open d or f shell, so a state of lower energy, perhaps with a gap, may have been missed."]}, "notes": ["Eu's 4f electrons are in the valence. Functionals often place such levels poorly, and we haven't tested AM05 on them."], "caution": "Some of these results are doubtful; see the notes after them.", "values": {"volume_Å3_per_atom": 12.38, "density_g_per_cm3": 6.44, "band_gap_eV": 0.0, "magnetic_order": "ferromagnetic", "net_spin_moment_μB_per_formula_unit": 12.0, "largest_atomic_spin_moment_μB": 6.02}, "structure": {"cell": {"a": 13.604, "b": 4.211, "c": 8.174, "beta": 107.9}, "sites": [["Eu", "8f", 0.1707, 0.0084, 0.0846], ["S", "4e", 0, 0.4423, 0.25], ["O", "8f", 0.0007, 0.2339, 0.3981], ["O", "8f", 0.0945, 0.3603, 0.7971], ["O", "8f", 0.2454, 0.4816, 0.6228]], "relaxed_in": "AM05", "starting_structure": "a measured one from the Crystallography Open Database", "before_relaxation": {"space_group": "C2/c", "cell": {"a": 13.67, "b": 4.193, "c": 8.139, "beta": 107.46}, "sites": [["Eu", "8f", 0.1698, 0.0046, 0.0847], ["S", "4e", 0, 0.4598, 0.25], ["O", "8f", 0.0003, 0.2309, 0.3951], ["O", "8f", 0.0925, 0.3553, 0.7958], ["O", "8f", 0.2461, 0.4889, 0.6237]]}}, "measured": ["Measured at an unlisted temperature: a = 13.670 Å, b = 4.193 Å, c = 8.139 Å and β = 107.46° (Zeitschrift für anorganische und allgemeine Chemie 628, 2171, 2002; COD 1531329). The relaxed volume is 0.1% larger. In the measured cell, the relaxed fractional coordinates put every atom within 0.08 Å of its measured place."], "notes_on_the_results": {"notes": ["Relaxed Eu₂O₂(SO₄): space group C2/c, 18 atoms in the primitive cell, 12.38 Å³ per atom, 6.44 g/cm³", "Neighbours: Eu has 8 O at 2.28 to 2.76 Å [1 more O at 3.09 Å]. S has 4 O (2 at 1.48 and 2 at 1.49 Å). O1 has 1 S at 1.49 Å and 2 Eu at 2.56 Å. O2 has 1 S at 1.48 Å and 2 Eu at 2.70 and 2.76 Å. O3 has 4 Eu at 2.28 to 2.35 Å. The shortest Eu–Eu distance is 3.54 Å.", "Elemental S couldn't be calculated in AM05, so there is no formation energy.", "Elemental O couldn't be calculated in AM05, so there is no formation energy.", "A moment of about 6 μB marks Eu as trivalent, or nearly so. The real trivalent ion has no moment in its ground state, since its orbital moment, which is left out here, cancels its spin. Functionals also tend to put its one empty majority-spin 4f level too low, which can make a gap far too narrow.", "Magnetism: undecided, since the lowest states are too close to rank with confidence. One has opposed spins and no net moment, and the results here are for another, which is ferromagnetic, with a net moment of 12.00 μB per formula unit (μ₀M = 1.256 T). The moments within atomic spheres, whose radii are about 0.4 of each atom's shortest bond and so grow with it, are Eu 6.02, O3 −0.24 μB.", "This is the lowest state found from 11 collinear starts. On the structure relaxed from parallel spins, rougher runs with fewer k-points give the states these energies in meV per Eu, by the share of Eu–Eu pairs that are opposed: parallel, 0; none at 3.54 Å, none at 3.58 Å, none at 4.21 Å and all at 4.42 Å, +2.0; half at 3.54 Å, half at 3.58 Å, none at 4.21 Å and half at 4.42 Å, +86; all at 3.54 Å, none at 3.58 Å, none at 4.21 Å and all at 4.42 Å, +101. With the full k-points, and relaxed only where that promised a gain, the best other state lies 1.5 meV per Eu higher. The list leaves out further states, from +101 up.", "Band gap (AM05): none, so it is a metal. The density of states at the Fermi level, averaged over about 0.1 eV, is 1.06 per eV per atom. Its spin polarisation is 100%, in favour of the majority spin. It is a half-metal: the minority spin has a gap of 4.91 eV, with the Fermi level 1.09 eV above the gap's lower edge."], "on_the_method": {"caveats": ["A moment of about 6 μB marks Eu as trivalent, or nearly so. The real trivalent ion has no moment in its ground state, since its orbital moment, which is left out here, cancels its spin. Functionals also tend to put its one empty majority-spin 4f level too low, which can make a gap far too narrow."]}}, "run_times": {"this_calculation": ["VASP, AM05 single point, 17 runs (spin-polarised): from 82 s (18 atoms, 24 k-points, light settings) to 34 min (36 atoms, 36 k-points, light settings) on 32 vCPUs (AMD EPYC), summing to 2.3 h.", "The learned potential PET-OMat, finite-difference Hessian to precondition DFT's relaxation (18 atoms): 12 s on 4 vCPUs (AMD EPYC).", "VASP, AM05 relaxation (18 atoms, 108 k-points, spin-polarised, 4 steps): 13 min on 32 vCPUs (AMD EPYC).", "VASP, AM05 single point with band energies (18 atoms, 240 k-points, bands at 225 k-points, spin-polarised): 20 min on 32 vCPUs (AMD EPYC).", "Together these used 90 vCPU-hours."]}}